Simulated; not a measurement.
{"formula": "Mn2P2O7", "space_group": "C2/m", "property": "surface energy and band edges", "of": {"face": "(1 1 -1)", "termination": "half a plane of O, with O at 0.61 Å and Mn at 0.71 Å beneath it as cut"}, "method": {"name": "r²SCAN+U (U = 1.7 eV on Mn) on a slab", "program": "dft", "known_error": "Magnets with a gap are untested, and on ten faces of other crystals ionisation energies were on average 0.8 eV too low in r²SCAN and 0.4 eV off in HSE06, and up to 1.7 and 1.1 too low. No slab in those tests had a U."}, "notes": ["The cut parts groups that share a corner in the crystal, and leaves the bridging O on only one of them. Such a face may bond again in a way that wasn't found, and lie much lower.", "The slab was started in the crystal's magnetic order, and no other was tried at the face.", "The band edges are the crystal's own, and leave out the face's states in the gap.", "The moments are sizes, for each element's outermost atoms, however deep those lie. Each is within a sphere whose radius is about 0.4 of its atom's shortest bond, so a change in that bond at the face changes the value by that alone.", "The cut leaves half of one plane on each side, and a face that ends in a whole plane can have very different values.", "The cut breaks 11.7 Mn–O (2.17 to 2.31 Å) and 2.9 P–O (1.58 Å) bonds per nm², for the two new faces together.", "With a U, the d or f electrons at a face may have several states, and no other was sought.", "The slab is bare and stoichiometric. A learned potential (PET-OMat) chose its cut and starting positions, from which r²SCAN+U relaxed it, with its middle held. A reconstruction may have been missed.", "The remaining notes are on the crystal's structure and ground state.", "In our tests on oxides of divalent Mn or Ni, the gap in r²SCAN with a U was mostly too narrow, by up to 1.8 eV.", "r²SCAN+U can choose the wrong magnetic order, or give one to a crystal that really has none."], "structure": {"cell": {"a": 6.646, "b": 8.598, "c": 4.55, "beta": 102.63}, "sites": [["Mn", "4g", 0, 0.3086, 0], ["P", "4i", 0.2167, 0, 0.4089], ["O", "2c", 0, 0, 0.5], ["O", "4i", 0.3733, 0, 0.7078], ["O", "8j", 0.226, 0.1472, 0.2257]], "relaxed_in": "r²SCAN+U (U = 1.7 eV on Mn)", "starting_structure": "a calculated one from the Materials Project", "slab": {"atoms": 110, "thickness_A": 18.5, "surface_cell": {"a": 7.19, "b": 9.73, "gamma": 101.6}}}, "values": {"surface_energy_J_per_m2": 0.92, "ionisation_energy_eV": 6.74, "electron_affinity_eV": 2.46, "gap_at_face_eV": 3.39, "filled_surface_states_above_valence_top_eV": 0.74, "empty_surface_states_below_conduction_bottom_eV": 0.16, "tensile_surface_stress_averaged_over_directions_N_per_m": 0.5, "outer_atoms_move_out_from_slab_middle_A": {"O": -0.18}, "moment_within_spheres_of_topmost_atoms_μB": {"Mn": 4.06}, "their_moment_within_spheres_in_the_crystal_μB": {"Mn": 4.26}}, "ground_state": {"method": "r²SCAN+U", "program": "dft", "energy_above_hull_meV_per_atom": 0, "magnetic_order": "antiferromagnetic"}, "notes_on_the_results": {"notes": ["A calculation of the band edges in HSE06 failed.", "Another cut of this face gives 0.93 J/m²."]}, "run_times": {"this_property": ["The learned potential PET-OMat, first guess at the structure, which DFT may not use (22 atoms): 10 s on 4 vCPUs (AMD EPYC).", "The learned potential PET-OMat, screening and relaxations of candidate slabs, 4 runs: from 1.9 min (at most 96 atoms, 1 face) to 11 min (at most 200 atoms, 5 faces) on 16 vCPUs, summing to 24 min.", "r²SCAN+U relaxation in a fixed cell, 8 runs (spin-polarised, cell with vacuum): from 35 s (44 atoms, 8 k-points, 5 steps) to 2.4 min (110 atoms, 6 k-points, 8 steps) on 16 vCPUs (AMD EPYC), summing to 10 min.", "r²SCAN+U single point, 15 runs (spin-polarised): from 9 s (22 atoms, 60 k-points) to 85 s (110 atoms, 9 k-points, cell with vacuum) on 16 vCPUs (AMD EPYC), summing to 8.4 min.", "r²SCAN+U single point with band energies, 4 runs (spin-polarised, cell with vacuum): from 83 s (66 atoms, 10 k-points, bands at 22 k-points) to 3.1 min (110 atoms, 9 k-points, bands at 17 k-points) on 16 vCPUs (AMD EPYC), summing to 8.4 min.", "r²SCAN+U single point with band energies, 2 runs (22 atoms, bands at 1 k-point, spin-polarised): 19 s (24 k-points) and 25 s (45 k-points) on 4 vCPUs (AMD EPYC).", "HSE06 single point with band energies (22 atoms, 24 k-points, bands at 1 k-point, spin-polarised): 39 s on 16 vCPUs (AMD EPYC).", "HSE06 single point, 2 runs (44 atoms, 6 k-points, spin-polarised, cell with vacuum): 10 to 27 min each on 16 vCPUs (AMD EPYC).", "HSE06 single point, unfinished, 2 runs (66 atoms, 4 k-points, spin-polarised, cell with vacuum): 5.0 h each on 16 vCPUs (AMD EPYC).", "Together these used 184 vCPU-hours.", "These runs were for 4 cuts of its faces together."]}}